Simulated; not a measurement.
{"property": "capture of carriers at a defect's level", "host": "monoclinic ZrO₂", "formula": "ZrO2", "space_group": "P2_1/c", "defect": "an interstitial H", "symbol": "H_i", "level": "(+1/0)", "series": ["Capture at the levels of H_i in monoclinic ZrO₂", "Capture at the (+1/0) level of H_i in monoclinic ZrO₂, alone and with a neighbouring defect", "Capture at the (+1/0) level of interstitials in monoclinic ZrO₂", "Capture at the (+1/0) level of interstitial H, in several hosts"], "method": "Every value is calculated by DFT, and not measured, in our plane-wave PAW DFT code. Each is under its method's name: the screened hybrid HSE06; DD-r²SCAN, which is r²SCAN with a share of 1/ε∞ = 0.206 of unscreened exact exchange; the middle-range hybrid HISS; or plain r²SCAN, whose gap is too narrow. The cell has 144 sites, on r²SCAN's lattice, with one mean-value k-point and smooth cutoffs centred on 510 eV (HSE06 and HISS) and 540 eV (DD-r²SCAN and r²SCAN). Each charge's start came from a search of many sites, shapes and spins in r²SCAN and HSE06, on an earlier build. HSE06 relaxed those starts. To find two states that a downhill path joins, one charge's structure is then given the other charge and relaxed. Each method relaxed both states at those spins, and followed each along the line through the minima, with closed shells kept unpolarised. Lower electronic states were searched for at both minima's structures, and not at the other points. The points take a looser SCF tolerance than the default, which moved a test's energy by under 0.2 meV. Where the carrier leaves its orbital on the defect, the difference of the two curves is extended as a straight line. Levels have Kumagai and Oba's correction (Phys. Rev. B 89, 195205), and count from that method's own band edges. The ions beyond the cell are added, as a second vibration that a point charge displaces, to the relaxation energies, Huang–Rhys factors, light, barriers and cross-sections. Cross-sections follow Alkauskas, Yan and Van de Walle (Phys. Rev. B 90, 075202), on each method's anharmonic curves. All take HSE06's electron–phonon coupling with the bands within 26 meV of the edge, uncorrected for the cell's charge, and a point charge's Sommerfeld factor at HSE06's harmonic mean mass. That analysis is by our own code. There is no spin–orbit coupling, dispersion term, vibrational entropy or narrowing of the gap by vibrations.", "lab_check": {"result": "This kind missed most of the marks that were set before it was compared with measurements. Only its levels passed. The figures are HSE06's, mostly for Si, Ge and GaN, and no gate oxide or silicon nitride was checked.", "levels": "Passed in HSE06 and DD-r²SCAN, and missed in the other two. 55 of 57 were found, and missed by 0.13 eV on average (10% of the gap), and by up to 0.67. DD-r²SCAN's missed by 0.13, HISS's by 0.18 and r²SCAN's by 0.28. Differences within a host missed by 0.14 eV, which is 90% of their mean size, though those over 0.2 eV had the right sign in 93% of pairs. The only three in oxides (Ga₂O₃ and ZnO) were all about 0.4 eV too shallow (34 to 71% of their depth). HSE06's gaps of GaN and AlN are 8% too narrow, and the other hybrids' 5 to 16% too wide. Oxides' gaps may be further off.", "relaxation_energies": "Missed. 20 were too large by 0.17 eV on average (53% of the measured mean), as an offset and not a factor, and the other hybrids' were larger still. In GaN about 0.07 eV of that comes from how the measured ones are defined. Changes within a host were good to 28%, and those over 0.1 eV had the right sign in 96% of pairs. Ten phonon energies were 37% too low, largely as they leave out the ions beyond the cell.", "light": "Missed. All 16 energies were too low, by 0.45 eV on average (17%; DD-r²SCAN's missed by 12% and HISS's by 11%) and by up to 1.3 in ZnO, though changes over 0.2 eV within a host all had the right sign. Ten widths in GaN were within 11% on average, but their order was unreliable.", "cross_sections": "Missed badly. 30 of 44 got a value. The 16 that release under three times their relaxation energy were off by a median factor of 10, and by up to 10⁵. The other 14 were off by a median factor of about 6,000, and by up to 10¹⁰ or more, nearly all too low, as were all 7 at attractive centres.", "barriers": "Missed. The cross-sections' own had a value for only 11, which missed by 0.02 eV on average, or as much as their size. Of the 16 classical barriers on the curves, 8 were under 0.1 eV, and the rest were 0.12 to 2.3 eV. So a high barrier or a small cross-section here doesn't show that the real capture is slow."}, "known_error": "A random sample, of 69 levels of 25 defects, was repeated in HSE06 in a cell about twice as large, at one k-point. In gaps over 2 eV the levels moved by 0.3% of the gap on average, the relaxation energies by 1.5% of their mean and the barriers by 5% of theirs. In narrower gaps those were 1.3%, 7% and 27%, the last mostly in a few cases. Cross-sections typically moved under twofold, but at worst by over 10⁵ (in Ge). By the later, fuller set of those repeats, about one in nine distances between the minima, and one in seven Huang–Rhys factors, moved by 10% or more. Searching 26 crossings in all coordinates changed their barriers by about 20% of their mean, and lowered 5 by over 0.1 eV. In a small cell, VASP's HSE06 repeated 172 sums of the two relaxation energies to 0.3% of their mean in the wider gaps, and to 0.5% in the narrower. In one more it ended in another electronic state, and was 55% higher. A barrier that rests on an extended curve is rough. Searching 61 defects again, with three times the random moves, found a lower state at 7 of their 183 stable charges (4%).", "definitions": "Q is the mass-weighted distance along the straight line from the higher charge's minimum (x = 0) to the lower's (x = 1). A charge's relaxation energy is its energy at the other's structure above its own minimum. Its phonon energy is from the cell's curvature along Q about that minimum, and its Huang–Rhys factor counts the phonons in its relaxation. A barrier on the curves is the least classical energy at which the two states meet, with the carrier at its band's edge. Tunnelling or a crossing off the line can make a real activation energy far lower, and a repulsive centre's field adds to it. Marcus's is (released − λ)²/4λ, for the mean relaxation energy λ, where the two are within twofold. A capture is inverted if it releases more than the final charge's relaxation energy. Light's energies are vertical ones, between the level and that band's edge. They're given where they lie in the gap and both charges keep the carrier on the defect, and don't show that it glows. A width is at half height, for a Gaussian. It takes one vibration along the line for all those in the cell, and so is narrower than they would give wherever soft and stiff ones both take part. A cross-section is for direct capture by many phonons alone, into one final structure, and is the coefficient over √(3kT/m), with the density-of-states mass. It leaves out capture through excited or hydrogen-like states, other vibrations, Auger capture and light, so a real one can be far larger. The carrier is taken to be in its band, though many oxides trap holes by themselves. A host's atom between the sites, with an empty site beside it, has sometimes just swung aside by about 1 Å, with its bonds whole. A small v is a vacancy.", "notes_with_values_in_HSE06_unless_they_name_another_method": ["In this host HSE06 traps a hole with no defect, about 0.18 eV from its band's edge. So a defect binds one only by as much as its level is deeper than that."], "band_gap_eV": {"HSE06": 5.29, "DD-r²SCAN": 6.01, "HISS": 6.14, "r²SCAN": 4.15}, "level_above_valence_band_eV": {"HSE06": 5.05, "DD-r²SCAN": 5.47, "HISS": 5.77}, "distance_between_the_minima_u½Å": {"HSE06": 1.64, "DD-r²SCAN": 1.72, "HISS": 1.66}, "longest_move_of_an_atom_Å": {"HSE06": 0.18, "DD-r²SCAN": 0.19, "HISS": 0.19}, "part_of_each_relaxation_energy_from_ions_beyond_the_cell_eV": 0.27, "states": [{"charge": 1, "net_spin_μB": 0, "structure_in_HSE06": "One H lies between the sites, with 1 O at 0.97 Å.", "relaxation_energy_eV": {"HSE06": 0.87, "DD-r²SCAN": 0.94, "HISS": 0.98}, "phonon_energy_meV": {"HSE06": 43, "DD-r²SCAN": 43, "HISS": 47}, "Huang_Rhys_factor": {"HSE06": 17.0, "DD-r²SCAN": 19.0, "HISS": 18.0}}, {"charge": 0, "net_spin_μB": 1, "structure_in_HSE06": "One H lies between the sites, with 1 O at 0.98 Å.", "relaxation_is_a_rough_one_from_an_extended_curve_in": "HSE06, DD-r²SCAN and HISS", "relaxation_energy_eV": {"HSE06": 0.65, "DD-r²SCAN": 0.74, "HISS": 0.83}, "phonon_energy_meV": {"HSE06": 38, "DD-r²SCAN": 39, "HISS": 43}, "Huang_Rhys_factor": {"HSE06": 13.0, "DD-r²SCAN": 15.0, "HISS": 16.0}}], "electron_capture": {"reaction": "H_i(+1) + e⁻ → H_i(0)", "centre": "attractive", "energy_released_eV": {"HSE06": 0.24, "DD-r²SCAN": 0.54, "HISS": 0.37}, "barrier_rests_on_an_extended_curve_in": "HSE06, DD-r²SCAN and HISS", "barrier_on_the_curves_eV": {"HSE06": 0.07, "DD-r²SCAN": 0.01, "HISS": 0.07}, "Marcus's_barrier_eV": {"HSE06": 0.09, "DD-r²SCAN": 0.03, "HISS": 0.08}, "absorbed_light_that_frees_the_carrier_eV": {"HSE06": 1.11, "DD-r²SCAN": 1.48, "HISS": 1.35}, "doubts_on_the_cross_section": "A value over 1.4e-14 cm² passes what s-wave scattering allows at 300 K, so it only shows that the capture is very fast.", "direct_multiphonon_cross_section_at_300_K_cm²": {"HSE06": 1.4e-13, "DD-r²SCAN": 9.8e-13, "HISS": 1.3e-13}, "its_range_among_the_hybrids_in_decades": 0.9, "in_HSE06": {"coupling_eV_per_u½Å": 0.12, "coupling_taken_at": "H_i(0)", "Sommerfeld_factor_at_300_K": 9.7, "coefficient_at_300_K_cm³_per_s": 9.4e-07, "cross_section_cm²": {"150 K": 1.9e-13, "450 K": 1.3e-13}, "its_activation_energy_near_300_K_eV": -0.01}}, "hole_capture": {"reaction": "H_i(0) + h⁺ → H_i(+1)", "centre": "neutral", "energy_released_eV": {"HSE06": 5.05, "DD-r²SCAN": 5.47, "HISS": 5.77}, "barrier_on_the_curves_eV": {"HSE06": "over 2.5", "DD-r²SCAN": "over 2.5", "HISS": "over 2.5"}, "Marcus's_barrier_eV": {"HSE06": "over 2.5", "DD-r²SCAN": "over 2.5", "HISS": "over 2.5"}, "emitted_light_eV": {"HSE06": 4.18, "DD-r²SCAN": 4.53, "HISS": 4.79}, "its_width_at_0_K_eV": {"HSE06": 0.54, "DD-r²SCAN": 0.56, "HISS": 0.57}, "doubts_on_the_cross_section": "In HSE06 the capture releases over three times its relaxation energy, where one vibration gives far too little, and other routes usually take over.", "direct_multiphonon_cross_section_at_300_K_cm²": {"HSE06": "under 1e-24", "DD-r²SCAN": "under 1e-24", "HISS": "under 1e-24"}, "in_HSE06": {"coupling_eV_per_u½Å": 0.008, "coupling_taken_at": "H_i(0)", "Sommerfeld_factor_at_300_K": 1.0}}, "agreement_between_methods": {"the_level_lies": {"in the gap's upper half": "HSE06, DD-r²SCAN and HISS"}, "the_lower_barrier_on_the_curves_is": {"the electron's": "HSE06, DD-r²SCAN and HISS"}, "the_electron's_capture_is": {"not inverted": "HSE06, DD-r²SCAN and HISS"}, "the_hole's_capture_is": {"inverted": "HSE06, DD-r²SCAN and HISS"}, "range_of_λ_among_the_hybrids_as_percent_of_its_mean": 18}, "atoms_in_HSE06": {"orbital_that_takes_the_carrier": "By Löwdin's projections at x = 0.5 and one k-point, which can make like atoms differ, it has 32% on Zr1 (mostly d), 13% on Zr6 (mostly d), 6% on Zr5 (mostly d) and 6% on Zr7 (mostly d), and 12% on the half of the atoms that is furthest from the defect.", "bonds_and_near_distances_that_change_most_Å_from_+1_to_0": ["O10–Zr7 2.297 → 2.151", "Zr1–Zr6 3.38 → 3.24", "Zr1–O8 2.131 → 2.216", "Zr1–O10 2.071 → 2.146", "Zr1–O9 2.209 → 2.262", "Zr6–O11 2.028 → 2.081", "O2–Zr4 2.096 → 2.048"], "columns": "atom | place at x = 0, in Å from the defect's middle | move to x = 1, in Å | moments at x = 0 and 1, in μB | Bader charges likewise", "nearest_atoms": ["H1 | 0.00 0.00 0.00 | -0.04 -0.04 -0.03 | 0.00 0.00 | 0.60 0.60", "O1 | -0.37 0.77 0.47 | 0.00 -0.03 -0.01 | 0.00 0.01 | -1.32 -1.33", "O2 | -0.96 -1.63 -0.41 | 0.06 -0.01 -0.04 | 0.00 0.02 | -1.35 -1.36", "O3 | 1.41 -1.29 1.30 | 0.01 -0.01 0.00 | 0.00 0.00 | -1.40 -1.40", "Zr1 | -2.33 -0.24 0.33 | -0.02 -0.06 0.04 | 0.00 0.38 | 2.72 2.45", "O4 | 1.84 -1.21 -1.32 | 0.02 0.00 -0.01 | 0.00 0.00 | -1.40 -1.40", "Zr2 | 0.33 0.22 2.58 | -0.01 0.00 -0.01 | 0.00 0.01 | 2.73 2.72", "Zr3 | 0.83 2.53 -0.15 | -0.01 -0.02 0.01 | 0.00 0.00 | 2.74 2.73", "O5 | 0.01 1.78 -2.01 | 0.00 0.00 0.00 | 0.00 0.00 | -1.34 -1.34", "O6 | -1.42 -0.84 2.21 | -0.01 -0.01 0.01 | 0.00 0.01 | -1.34 -1.35", "O7 | 1.82 1.40 1.54 | 0.00 0.00 0.00 | 0.00 0.00 | -1.39 -1.39", "Zr4 | 0.74 -2.81 -0.10 | 0.00 0.00 -0.02 | 0.00 0.03 | 2.73 2.71", "O8 | -2.85 1.28 -1.07 | -0.02 0.01 -0.02 | 0.00 0.01 | -1.39 -1.39", "O9 | -3.26 1.35 1.55 | -0.02 0.03 0.01 | 0.00 0.01 | -1.39 -1.39", "O10 | -3.77 -1.34 1.32 | -0.15 0.03 0.10 | 0.00 0.05 | -1.38 -1.42", "Zr5 | -2.58 -2.36 2.97 | -0.02 0.00 -0.01 | 0.00 0.07 | 2.73 2.70", "Zr6 | -4.44 -2.84 -0.10 | 0.07 0.05 0.01 | 0.00 0.17 | 2.73 2.63", "Zr7 | -4.86 0.27 2.56 | 0.01 0.00 0.00 | 0.00 0.04 | 2.73 2.71", "O11 | -5.61 -4.32 0.64 | 0.02 0.01 0.00 | 0.00 0.00 | -1.33 -1.34"]}, "curves_in_HSE06": {"columns": "x | Q in u½Å | the cell's energy in eV above its own minimum, of H_i(+1) | of H_i(0). Brackets mark a point that the curve leaves out, as one charge's electrons are changing their state there or before it, and a dash one that wasn't obtained.", "points": ["-2.13 | -3.48 | 2.599 | (2.659)", "-1.56 | -2.55 | 1.398 | (1.491)", "-1.01 | -1.66 | 0.598 | (0.718)", "-0.49 | -0.80 | 0.138 | (0.279)", "0.00 | 0.00 | 0.000 | (0.142)", "0.25 | 0.41 | 0.037 | (0.137)", "0.50 | 0.82 | 0.148 | 0.090", "0.75 | 1.23 | 0.334 | 0.026", "1.00 | 1.64 | 0.596 | 0.000", "1.60 | 2.62 | 1.535 | 0.182", "2.07 | 3.39 | 2.594 | 0.617", "2.58 | 4.23 | 4.059 | 1.410", "3.11 | 5.09 | 5.930 | 2.608"]}, "host_crystal": {"primitive_cell_Å": ["5.1534 0.0000 -0.0098", "0.0000 5.2249 0.0000", "-0.8617 0.0000 5.2606"], "supercell_matrix": [[-1, -2, -1], [1, -2, 1], [-2, 1, 1]], "nearest_image_Å": 12.5, "means_over_directions_in_r²SCAN": {"optical_permittivity": 4.86, "static_permittivity": 20.1, "mean_longitudinal_optical_phonon_meV": 87}, "masses_of_one_band_and_valley_in_HSE06": {"electron": {"density_of_states": 3.1, "harmonic_mean": 1.4}, "hole": {"density_of_states": 3.3, "harmonic_mean": 2.6}}}, "notes_on_the_results": {"notes_with_values_in_HSE06_unless_they_name_another_method": ["H_i(0) is never the lowest charge (a negative U), by at least 1.01 eV: +1 and -1 are equal at 4.03 eV from the valence band's edge.", "In r²SCAN a carrier spread over the cell on relaxing, so there are no values."]}, "run_times": ["HSE06 relaxation and search for lower electronic states in our DFT code, 3 runs (145 atoms): 22 to 37 s each on one H200.", "HSE06 in our DFT code: both charges' relaxations, the points of both curves, and the searches for lower electronic states (145 atoms): 176 s on one H200.", "HSE06 relaxation of the perfect supercell, and band edges in the primitive cell, in our DFT code (144 atoms): 16 s on one H200.", "HSE06 electron–phonon couplings with the band edges in our DFT code (145 atoms): 87 s on one H200.", "DD-r²SCAN in our DFT code: both charges' relaxations, the points of both curves, and the searches for lower electronic states (145 atoms): 244 s on one H200.", "DD-r²SCAN relaxation of the perfect supercell, and band edges in the primitive cell, in our DFT code (144 atoms): 24 s on one H200.", "HISS in our DFT code: both charges' relaxations, the points of both curves, and the searches for lower electronic states (145 atoms): 300 s on one H200.", "HISS relaxation of the perfect supercell, and band edges in the primitive cell, in our DFT code (144 atoms): 33 s on one H200.", "r²SCAN in our DFT code: both charges' relaxations, the points of both curves, and the searches for lower electronic states (145 atoms): 543 s on 32 vCPUs (AMD EPYC).", "r²SCAN relaxation of the perfect supercell, and band edges in the primitive cell, in our DFT code (144 atoms): 12 s on 32 vCPUs (AMD EPYC)."]}